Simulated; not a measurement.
{"film": "amorphous In–Ga–Zn oxide (In:Ga:Zn = 4:1:1)", "defect": "one H in an oxygen vacancy", "method": "Plane-wave PAW DFT in VASP 6.6.1, with the potentials In_d, Ga_d_GW, Zn, O and H, at 450 eV, in a periodic amorphous cell of about 72 metal atoms, made self-consistent at the one k-point (¼, ¼, ¼). Each run begins with a rough one in PBEsol, which in a charged cell gives a BRMIX warning, as it starts from neutral atoms. Every run is a single point at a structure that r²SCAN relaxed in our DFT code, in a cell that a learned potential had quenched. A defect's structure is a minimum from a search about one site. It needn't be the lowest there, nor its charge the stable one. The cell has one defect for about 100 O, and a uniform background cancels any charge. Its O are matched to the perfect film's by the least movement, which also names any vacant site, and a distance from the defect is from the nearest of that site and its H. r²SCAN and LAK are meta-GGAs, and HSE06 is a screened hybrid. A quadrupole coupling, as NMR sees it, is C_Q = eQV_zz/h, where V_zz is the largest principal value in size of the electric field gradient at the nucleus, with the atoms at rest and no spin. η is that tensor's asymmetry, from 0 to 1, and near 1 the sign of C_Q means little. Q is 2.85783 for ²H, −25.58 for ¹⁷O, 772 for ¹¹⁵In, 107 for ⁷¹Ga and 122 for ⁶⁷Zn, in mb (Pyykkö, Mol. Phys. 116, 1328, 2018), the last good to 8%. The cores are frozen, so their polarisation is left out. The atoms described are any H, any hydroxyl's O, the nearest metal to any H on metal and, where electrons are trapped, the nearby metal or pair of metals whose spheres gain most s electrons in r²SCAN. Beside an H, those must also match the metals that hold the electrons in our DFT code. If that leaves no O or no metal, the most changed one is added, which is that within 4 Å whose 1s level the defect moves most, up or down. In, Ga and Zn count as bonded to O within 2.65, 2.35 and 2.5 Å, and to H within 2.45, 2.2 and 2.25, and H to O within 1.3.", "film's_making": "The film is modelled by 7 cubic, periodic and stoichiometric cells of 174 atoms, with no surface and no hydrogen of their own. A learned potential cooled each from a melt, at 10 K/ps from 1,900 to 700 K, at no pressure. 1 more of this film's cells was dropped for beginning to crystallise. r²SCAN relaxed the cells to zero pressure, though a cube keeps a shear stress of about 1 GPa, and aged them: it put a vacancy (neutral, and +2) or a proton at each O, or a hydride beside each metal atom, relaxed, undid that and relaxed again, and kept any form that was over 0.04 eV lower with no O–O or metal–metal bond. A wider search can still find lower ones. A sputtered or ALD film isn't made so, and its structure may differ.", "known_errors": "Against PySCF's r²SCAN with all electrons in 11 small molecules, the gradients at In, Ga and Zn were on average 10 to 12% too small with the usual potentials, and 2 to 4% with semicore ones, which free the next s and p shells. With either they were about 4% too small at O, and 3% too large at H. In four cells of amorphous InGaZnO₄, semicore potentials raised In's by 10%, Ga's by 9% and Zn's by 4%. No value here is corrected for that. In five defects' cells with the usual potentials, a cutoff of 600 eV or four k-points moved an element's in r²SCAN by under 1% on average. No larger cell was tried, and no second code has repeated a film.", "lab_check": "Against seven measured couplings of Zn, Ga and O in crystalline oxides and hydroxides, r²SCAN's median miss was 20%, which misses our bar of 15%, LAK's 20% and HSE06's 18%. r²SCAN's were 20 to 26% too small at three Ga, 43% at the one Zn, and up to 17% too large at three O. With semicore potentials, which we tried afterwards, its median miss was 18%. We found none at In or H, or in a film.", "series": "Quadrupole couplings: single H atoms in oxygen vacancies in amorphous In–Ga–Zn oxide (In:Ga:Zn = 4:1:1)", "cell": {"name": "cell 6, site 86", "atoms_with_no_defect": "In48 Ga12 Zn12 O102", "side_Å": 13.17, "film's_density_g/cm³": 6.37}, "charge": "−1", "hydrogen_is": "H on metal", "metals_about_the_vacant_site_in_the_perfect_film": "In3Zn", "atoms_within_4_Å_of_the_defect_or_described_below,_by_their_numbers_in_this_cell,_xyz_in_Å": "the vacant site: -0.41 0.84 -0.15; H 173: 0.00 0.00 0.00; Zn 62: -0.84 -1.21 -0.69; In 13: -1.01 2.12 -1.42; In 39: 1.84 0.14 -1.08; In 46: -0.33 2.65 1.28; O 162: 0.50 -1.10 -2.25; Ga 53: 1.74 -0.06 1.98; O 164: 2.37 1.21 0.62; O 161: 1.13 1.98 -2.19; O 110: 2.37 -1.40 0.62; O 114: 0.56 1.23 2.64; O 151: -0.79 -2.85 0.24; O 159: -1.40 0.91 -3.05; O 101: -2.89 -0.17 1.54; O 128: -2.76 -1.14 -1.26; O 124: -3.26 2.07 -1.22; O 146: 0.72 -1.47 2.85; In 45: 0.89 -3.15 1.48; In 43: -3.76 1.76 0.95; O 73: 0.49 4.39 0.24; O 144: -2.45 3.12 1.93; Zn 66: -0.02 -0.02 -3.88; In 26: 1.61 3.90 -1.42; Ga 56: -3.84 -1.05 0.22", "about_this_form": ["In r²SCAN this form's highest filled level lies over the conduction edge or within 0.3 eV of it, so in a larger cell the band may take its electrons.", "Its H is bonded as at charge +1, and metals nearby trap the two further electrons. Except in Ga-rich films with no In, such forms nearly always lie over their site's form at +1 in HSE06, even with the Fermi level at the conduction edge."], "nuclei": [{"nucleus": "²H of atom 173", "is": "an H on metal", "neighbours_(and_how_many_O_each_metal_has)": "Zn at 1.62 Å (3 O), In at 2.14 Å (6 O); nearest O at 2.55 and 2.73 Å", "C_Q_MHz": {"r²SCAN": 0.049, "LAK": 0.051, "HSE06": 0.051}, "η": {"r²SCAN": 0.37, "LAK": 0.36, "HSE06": 0.36}}, {"nucleus": "¹⁷O of atom 73", "is": "the most changed O within 4 Å", "neighbours_(and_how_many_O_each_metal_has)": "Zn at 1.91 Å (4 O), In at 2.06 Å (5 O), In at 2.19 Å (4 O)", "from_the_defect_Å": 3.68, "in_the_perfect_film": "Zn at 2.00 Å (4 O), In at 2.14 Å (5 O), In at 2.15 Å (5 O), In at 2.36 Å (6 O)", "moved_from_there_Å": 0.9, "in_the_perfect_film_in_r²SCAN": {"C_Q_MHz": 2.87, "η": 0.66}, "C_Q_MHz": {"r²SCAN": 4.45, "LAK": 4.1, "HSE06": 4.78}, "η": {"r²SCAN": 0.48, "LAK": 0.47, "HSE06": 0.54}}, {"nucleus": "⁶⁷Zn of atom 62", "is": "the nearest metal to an H on metal", "neighbours": "O at 1.88, 2.00 and 2.06 Å; H at 1.62 Å; nearest metal In at 3.02 Å", "from_the_defect_Å": 1.62, "in_the_perfect_film": "O at 1.91, 2.02, 2.02 and 2.06 Å; nearest metal In at 3.04 Å", "moved_from_there_Å": 0.24, "in_the_perfect_film_in_r²SCAN": {"C_Q_MHz": -18.7, "η": 0.73}, "C_Q_MHz": {"r²SCAN": -20.7, "LAK": -21.1, "HSE06": -21.8}, "η": {"r²SCAN": 0.81, "LAK": 0.83, "HSE06": 0.81}}, {"nucleus": "¹¹⁵In of atom 13", "is": "a metal with a share of the trapped electrons", "neighbours": "O at 2.07, 2.22, 2.26 and 2.28 Å; nearest metal In at 2.83 Å", "from_the_defect_Å": 1.9, "in_the_perfect_film": "O at 2.06, 2.14, 2.16, 2.20, 2.21 and 2.36 Å; nearest metal In at 3.11 Å", "moved_from_there_Å": 0.3, "s_electrons_gained_in_r²SCAN": 0.14, "in_the_perfect_film_in_r²SCAN": {"C_Q_MHz": 95, "η": 0.47}, "C_Q_MHz": {"r²SCAN": -344, "LAK": -360, "HSE06": -372}, "η": {"r²SCAN": 0.5, "LAK": 0.46, "HSE06": 0.48}}, {"nucleus": "¹¹⁵In of atom 46", "is": "a metal with a share of the trapped electrons", "neighbours": "O at 2.16, 2.18, 2.19 and 2.27 Å; nearest metal In at 2.83 Å", "from_the_defect_Å": 2.3, "in_the_perfect_film": "O at 2.10, 2.15, 2.16, 2.18 and 2.22 Å; nearest metal In at 3.18 Å", "moved_from_there_Å": 0.37, "s_electrons_gained_in_r²SCAN": 0.12, "in_the_perfect_film_in_r²SCAN": {"C_Q_MHz": 305, "η": 0.33}, "C_Q_MHz": {"r²SCAN": -256, "LAK": -269, "HSE06": -274}, "η": {"r²SCAN": 0.79, "LAK": 0.76, "HSE06": 0.81}}], "other_atoms_within_4_Å": {"columns": "the atom (and its neighbours), its distance from the defect in Å, C_Q in MHz in the perfect film in r²SCAN, the same here in r²SCAN, LAK and HSE06, and η here in r²SCAN", "rows": ["In 39 (6 O and 1 H, was 7 O) 2.14 -233 -221 -221 -233 0.58", "O 162 (InGaZn2) 2.55 -3.13 2.49 2.43 -2.59 0.97", "Ga 53 (5 O) 2.64 -17.7 23.4 23.5 23.9 0.20", "O 164 (In2Ga) 2.73 3.17 4.00 3.71 4.26 0.35", "O 161 (In4) 2.81 2.22 3.16 2.91 3.29 0.54", "O 110 (In3GaZn, was In3Ga) 2.82 -2.33 -1.88 -1.80 -1.94 0.69", "O 114 (In2Ga) 2.96 4.44 5.01 4.71 5.16 0.31", "O 151 (InZn2) 2.96 5.21 4.54 4.14 4.78 0.40", "O 159 (In2Zn) 3.07 5.47 5.45 5.00 5.71 0.51", "O 101 (In2Ga) 3.16 3.77 4.06 3.83 4.13 0.27", "O 128 (InGaZn) 3.24 4.26 5.07 4.78 5.27 0.43", "O 124 (In4) 3.28 -1.71 2.50 2.42 2.76 0.57", "O 146 (InGa2, was In2Ga2) 3.29 -3.58 5.09 4.72 5.32 0.85", "In 45 (6 O) 3.59 145 195 193 205 0.34", "In 43 (6 O) 3.64 259 293 290 307 0.71", "O 144 (In3Ga) 3.70 3.44 2.51 2.31 2.78 0.40", "Zn 66 (4 O) 3.86 -28.4 -27.2 -27.4 -28.7 0.66", "In 26 (5 O) 3.88 -164 183 181 191 0.47", "Ga 56 (4 O) 3.93 21.9 22.0 22.0 22.8 0.47"]}, "run_times": ["r²SCAN ground state, with core levels and field gradients, in VASP, 2 runs (174 atoms): 851 to 996 s each on 16 vCPUs (AMD EPYC).", "LAK ground state, with core levels and field gradients, in VASP (174 atoms): 1,032 s on 16 vCPUs (AMD EPYC).", "HSE06 ground state, with core levels and field gradients, in VASP (174 atoms): 3,053 s on 16 vCPUs (AMD EPYC)."]}